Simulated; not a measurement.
{"formula": "NH4ZrSnF7", "space_group": "Pmna", "property": "band gap", "method": {"name": "HSE06, without phonons or spin–orbit coupling, but for the values that name the coupling", "program": "dft"}, "notes": ["HSE06's band edges were sought on its k-mesh, at points where the ground state's bands lie at or near their edges, and where its own levels pointed to a narrower gap. So a place that symmetry doesn't fix is usually taken from those bands, and is only rough.", "The change that spin–orbit coupling makes to the gap is from HSE06 made self-consistent with it.", "Coordinates of k are in the reciprocal axes of the conventional cell."], "values": {"band_gap_eV": 5.22, "gap_type": "indirect", "valence_top_at": "Γ", "conduction_bottom_at": "near k = (0.28, 0.5, 0)", "least_direct_gap_eV": 5.41, "least_direct_gap_at": "near k = (0.01, 0.11, 0.02)", "band_gap_with_spin_orbit_eV": 5.21, "least_direct_gap_with_spin_orbit_eV": 5.41}, "structure": {"cell": {"a": 8.429, "b": 6.072, "c": 12.407}, "sites": [["N", "4g", 0.25, 0.2741, 0.25], ["H", "8i", 0.1566, 0.179, 0.2239], ["H", "8i", 0.213, 0.3729, 0.3115], ["Zr", "4h", 0, 0.251, 0.9173], ["Sn", "4h", 0, 0.2597, 0.5911], ["F", "4e", 0.1414, 0, 0], ["F", "4h", 0, -0.0021, 0.8092], ["F", "4h", 0, 0.3757, 0.073], ["F", "4h", 0, 0.3917, 0.4152], ["F", "4h", 0, 0.389, 0.76], ["F", "8i", 0.2338, 0.3428, 0.8963]], "relaxed_in": "r²SCAN", "starting_structure": "a measured one from the Crystallography Open Database"}, "ground_state": {"method": "r²SCAN", "program": "dft", "energy_above_hull_meV_per_atom": 0, "band_gap_eV": 4.33, "band_gap_with_spin_orbit_eV": 4.33, "magnetic_order": "none"}, "notes_on_the_results": {"on_the_method": {"known_error": "In our tests on ten ionic halides to which it gave 4 to 6 eV, HSE06 was 1.1 to 2.6 eV narrower than the measured band gap."}}, "run_times": {"this_property": ["HSE06 single point with band energies, 2 runs (56 atoms): 36 s (8 k-points, bands at 2 k-points) and 55 s (12 k-points, bands at 8 k-points) on 16 vCPUs (AMD EPYC).", "HSE06+SOC single point with band energies (56 atoms, 8 k-points, bands at 2 k-points): 2.4 min on 32 vCPUs (AMD EPYC).", "Together these used 99 vCPU-minutes."]}}